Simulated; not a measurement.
{"formula": "PtBe12", "space_group": "I4/mmm", "property": "Bader charges", "method": {"name": "r²SCAN, with Bader's analysis of the density", "program": "our DFT code", "known_error": "In our tests on over 100 crystals, our DFT code's and VASP's mean charges of an element differed by 0.01 e in the median, and by about 0.3 e at most, in perchlorates, where our DFT code's match a calculation with all the electrons."}, "notes": ["Sites are numbered by element in the order of the structure's list, and are given only where an element's atoms differ by 0.05 e or more.", "A Bader charge is not an oxidation state: in a salt it's usually smaller, and in an alloy it also counts how the atoms share the space.", "Our own script averages the atoms' charges, and gives any maximum of the density on a bond between two like atoms of a non-metal or metalloid to those atoms.", "Electrons between the atoms, as in an electride, count as an atom's unless the density has a maximum there.", "The values leave out spin–orbit coupling."], "values": {"mean_charges_e": {"Pt": -2.27, "Be": 1.27}, "charges_of_unlike_sites_e": {"Be1": 1.16, "Be2": 1.31, "Be3": 1.33}, "mean_basin_volumes_Å3": {"Pt": 24.5, "Be": 3.1}, "electrons_outside_the_atoms_per_formula_unit": 12.95}, "structure": {"cell": {"a": 7.23, "c": 4.178}, "sites": [["Pt", "2a", 0, 0, 0], ["Be", "8f", 0.25, 0.25, 0.25], ["Be", "8i", 0.3489, 0, 0], ["Be", "8j", 0.2759, 0.5, 0]], "relaxed_in": "r²SCAN", "starting_structure": "a calculated one from the Materials Project"}, "ground_state": {"method": "r²SCAN", "program": "our DFT code", "energy_above_hull_meV_per_atom": 130, "magnetic_order": "none"}, "notes_on_the_results": {"notes": ["The density has maxima away from the nuclei, whose 12.95 electrons per formula unit belong to no atom.", "The basins leave out 43% of the cell, where the density is under 0.001 electrons per bohr³ or belongs to no atom."]}, "run_times": {"this_property": ["Our DFT code, r²SCAN single point with Bader charges (13 atoms, 864 k-points): 3.0 min on 4 vCPUs (AMD EPYC)."]}}